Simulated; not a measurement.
{"formula": "MgCu6In", "space_group": "Amm2", "property": "electric field gradients and quadrupole couplings", "method": {"name": "r²SCAN", "program": "dft", "known_error": "In our tests on 74 crystals, 83 quadrupole couplings of various elements lay typically 10% from the measured ones, and within 25% four times in five, though small ones can be far off."}, "notes": ["The gradients are for atoms at rest. Vzz is the tensor's principal value of largest size. A coupling is the size of eQVzz/h, for the isotope's tabulated quadrupole moment Q (Stone, IAEA, INDC(NDS)-0833, 2021). A site's number counts its element's sites in the structure's order.", "Spin–orbit coupling is left out, which can move the gradients at and beside In. In our tests it moved some heavy elements' by next to nothing, and Bi's in Bi₂Se₃ by over half."], "caution": "Some of these results are doubtful; see the notes after them.", "structure": {"cell": {"a": 4.316, "b": 5.443, "c": 9.137}, "sites": [["Mg", "2a", 0, 0, 0], ["Cu", "2a", 0, 0, 0.501], ["Cu", "2b", 0.5, 0, 0.8208], ["Cu", "4d", 0, 0.2299, 0.7422], ["Cu", "4e", 0.5, 0.2336, 0.5765], ["In", "2b", 0.5, 0, 0.3196]], "relaxed_in": "r²SCAN", "starting_structure": "a calculated one from the Alexandria database"}, "values": {"sites": {"Mg": {"Vzz_1e21_V_per_m2": 0.1, "asymmetry": 0.39, "isotope": "25Mg", "quadrupole_coupling_size_MHz": 0.501, "highest_NQR_line_MHz": 0.146}, "Cu1": {"Vzz_1e21_V_per_m2": 1.49, "asymmetry": 0.65, "Vzz_axis": "along b (towards a neighbouring Mg)", "isotope": "63Cu", "quadrupole_coupling_size_MHz": 7.95, "highest_NQR_line_MHz": 4.25}, "Cu2": {"Vzz_1e21_V_per_m2": 0.73, "asymmetry": 0.29, "Vzz_axis": "along b (towards a neighbouring In)", "isotope": "63Cu", "quadrupole_coupling_size_MHz": 3.86, "highest_NQR_line_MHz": 1.96}, "Cu3": {"Vzz_1e21_V_per_m2": 1.78, "asymmetry": 0.42, "Vzz_axis": "towards a neighbouring Mg", "isotope": "63Cu", "quadrupole_coupling_size_MHz": 9.46, "highest_NQR_line_MHz": 4.87}, "Cu4": {"Vzz_1e21_V_per_m2": 0.46, "asymmetry": 0.16, "Vzz_axis": "towards a neighbouring In", "isotope": "63Cu", "quadrupole_coupling_size_MHz": 2.42, "highest_NQR_line_MHz": 1.22}, "In": {"Vzz_1e21_V_per_m2": -1.19, "asymmetry": 0.64, "isotope": "115In", "quadrupole_coupling_size_MHz": 22.3, "highest_NQR_line_MHz": 3.59}}}, "ground_state": {"method": "r²SCAN", "program": "dft", "energy_above_hull_meV_per_atom": 69, "magnetic_order": "none"}, "notes_on_the_results": {"notes": ["At Cu4, a coarser mesh of k-points changes the gradient by 10%.", "By Löwdin's projections, Cu1's d orbitals hold 9.80 electrons, and dxy + dx²−y² − (dxz + dyz)/2 − dz² is −0.02, with z along the axis of Vzz; Cu2's d orbitals hold 9.80 electrons, and dxy + dx²−y² − (dxz + dyz)/2 − dz² is +0.02, with z along the axis of Vzz; Cu3's d orbitals hold 9.81 electrons, and dxy + dx²−y² − (dxz + dyz)/2 − dz² is −0.02, with z along the axis of Vzz. These counts move charge from anions to cations, so they compare only between sites with like neighbours, and to about 0.03 electron. A positive imbalance makes Vzz more positive, but uneven p orbitals, which aren't counted, often outweigh it.", "At Mg and In, a coarser mesh of k-points may change the gradient by up to a quarter, or by 0.04 × 10²¹ V/m² where it is small."]}, "run_times": {"this_property": ["r²SCAN single point with electric field gradients, 2 runs (8 atoms): 17 s (1,728 k-points) and 38 s (3,510 k-points) on 16 vCPUs (AMD EPYC).", "r²SCAN single point (8 atoms, 864 k-points): 52 s on 4 vCPUs (AMD EPYC).", "Together these used 18 vCPU-minutes."]}}